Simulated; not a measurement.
{"formula": "Rb2S5", "space_group": "P2_12_12_1", "property": "surface energy and band edges", "of": {"face": "(0 0 1)", "termination": "S, with RbS at 0.64 Å beneath it as cut"}, "method": {"name": "r²SCAN+rVV10 on a slab, with HSE06 for the band edges that are marked so", "program": "dft", "known_error": "In our tests on ten faces, ionisation energies were on average 0.4 eV off in HSE06 and 0.8 in r²SCAN, and up to 1.1 and 1.7 too low (MgO), and seven faces' affinities 0.3 and 0.4 eV off on average, and up to 0.9 and 1.2; the surface energy is untested."}, "notes": ["The cut breaks 13.4 Rb–S (3.27 to 3.57 Å) bonds per nm², for the two new faces together.", "The slab is bare and stoichiometric. A learned potential (PET-OMat) chose its cut and starting positions, from which r²SCAN+rVV10 relaxed it, with its middle held. A reconstruction may have been missed.", "The remaining notes are on the crystal's structure and ground state.", "The gap in r²SCAN+rVV10 is typically 20 to 30% too narrow, by our tests."], "caution": "The crystal's structure or ground state is in some doubt; see the notes after the results.", "structure": {"cell": {"a": 6.55, "b": 6.832, "c": 17.377}, "sites": [["Rb", "4a", 0.0782, 0.2528, 0.1609], ["Rb", "4a", 0.1113, 0.419, 0.5151], ["S", "4a", 0.0499, 0.7564, 0.1574], ["S", "4a", 0.0584, 0.6123, 0.8043], ["S", "4a", 0.071, 0.3705, 0.8771], ["S", "4a", 0.0883, 0.9211, 0.5233], ["S", "4a", 0.2499, 0.8287, 0.8487]], "relaxed_in": "r²SCAN+rVV10", "starting_structure": "a calculated one from the Materials Project", "slab": {"atoms": 56, "thickness_A": 34.8, "surface_cell": {"a": 6.83, "b": 6.55, "gamma": 90.0}}}, "values": {"surface_energy_J_per_m2": 0.21, "ionisation_energy_eV": 4.75, "electron_affinity_eV": 2.79, "ionisation_energy_hse06_eV": 5.16, "electron_affinity_hse06_eV": 2.43, "gap_at_face_eV": 1.96, "tensile_surface_stress_averaged_over_directions_N_per_m": 0.1, "outer_atoms_move_out_from_slab_middle_A": {"S": -0.02}}, "ground_state": {"method": "r²SCAN+rVV10", "program": "dft", "energy_above_hull_meV_per_atom": 0, "magnetic_order": "none"}, "notes_on_the_results": {"notes": ["Another cut of this face gives 0.32 J/m².", "The remaining notes are on the crystal's structure and ground state.", "The crystal's relaxation moved far from the starting structure.", "Learned potentials relaxed some other structures of this formula and put them higher, and DFT didn't calculate them, so one may still be lower."]}, "run_times": {"this_property": ["The learned potential PET-OMat, first guess at the structure, which DFT may not use (28 atoms): 14 s on 4 vCPUs (Intel Xeon).", "The learned potential PET-OMat, screening and relaxations of candidate slabs, 3 runs (at most 128 atoms): from 2.1 min (1 face) to 10 min (13 faces) on 16 vCPUs, summing to 15 min.", "r²SCAN+rVV10 relaxation in a fixed cell, 12 runs (cell with vacuum): from 16 s (28 atoms, 9 k-points, 6 steps) to 2.0 min (84 atoms, 8 k-points, 8 steps) on 16 vCPUs, summing to 11 min.", "r²SCAN+rVV10 single point, 19 runs: from 9 s (28 atoms, 32 k-points) to 76 s (84 atoms, 8 k-points, cell with vacuum) on 16 vCPUs, summing to 10 min.", "r²SCAN+rVV10 single point, 2 runs (28 atoms, 4 k-points, cell with vacuum): 17 s each on 4 vCPUs (AMD EPYC).", "r²SCAN+rVV10 single point with band energies, 6 runs (cell with vacuum): from 47 s (56 atoms, 12 k-points, bands at 16 k-points) to 2.2 min (84 atoms, 8 k-points, bands at 14 k-points) on 16 vCPUs, summing to 9.4 min.", "r²SCAN+rVV10 single point with band energies, 2 runs (28 atoms, bands at 1 k-point): 19 s (12 k-points) and 24 s (18 k-points) on 4 vCPUs (AMD EPYC).", "HSE06 single point with band energies (28 atoms, 18 k-points, bands at 4 k-points): 33 s on 32 vCPUs (AMD EPYC).", "HSE06 single point, 5 runs (cell with vacuum): from 19 s (28 atoms, 4 k-points) to 2.1 min (56 atoms, 3 k-points) on 16 vCPUs (AMD EPYC), summing to 5.2 min.", "Together these used 14 vCPU-hours.", "These runs were for 6 cuts of its faces together."]}}